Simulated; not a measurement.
{"formula": "Ce8Sb2S15", "space_group": "I4_1cd", "property": "magnetic order and moments", "units": {"net spin moment": "μB per formula unit", "spin moment of Ce": "μB"}, "notes": ["An atom's calculated moment is the spin within a sphere whose radius is about 0.4 of its shortest bond. That isn't what is measured: in an ionic crystal it leaves out part of the ion's spin, a tenth in one test. So no difference from a measured moment is worked out.", "A ground state's magnetic order is among collinear orders.", "A ground state's net spin moment is of the spins alone.", "A ground state's spin moment of Ce is of the spin within an atomic sphere.", "The starting structure is a measured one from the Crystallography Open Database, with 100 atoms in the primitive cell.", "Each ground state has the lowest of a few collinear magnetic orders, which needn't be the real crystal's.", "A method without structure_from relaxed the crystal itself. Its time sums all of its runs on this crystal, with any search of magnetic orders. A method with structure_from starts from that ground state, whose runs its time leaves out, and so does one with relaxed_again_from, which then relaxes the crystal by its own method. Runs on elements and free atoms, which many crystals share, are mostly left out too. Machines differ, so like runs' times can differ severalfold. K-points are counted before symmetry."], "calculated": {"the local density approximation": [{"method": "LDA", "program": "our DFT code", "qualified_as": {"magnetic order": "undecided"}, "notes": ["The ground state's runs didn't search the filling of the open d or f shell, so a state of lower energy, perhaps with a gap, may have been missed."], "values": {"magnetic order": "ferromagnetic", "net spin moment": 7.92, "spin moment of Ce": 0.87}, "vCPU_hours": 1488, "longest_run": "Our DFT code, LDA single point with band energies (100 atoms, 75 k-points, bands at 37 k-points, spin-polarised): 6.5 h on 16 vCPUs (Intel Xeon)"}], "GGAs": [{"method": "PBEsol", "program": "our DFT code", "qualified_as": {"magnetic order": "undecided"}, "notes": ["The ground state's runs didn't search the filling of the open d or f shell, so a state of lower energy, perhaps with a gap, may have been missed."], "values": {"magnetic order": "ferromagnetic", "net spin moment": 7.99, "spin moment of Ce": 0.9}, "vCPU_hours": 1769, "longest_run": "Our DFT code, PBEsol single point with band energies (100 atoms, 75 k-points, bands at 37 k-points, spin-polarised): 6.3 h on 16 vCPUs (Intel Xeon)"}]}, "without_a_value": [{"methods": ["r²SCAN in our DFT code"], "why": "It gave no result. The electrons settled in another state when the bands were calculated."}, {"methods": ["HSE06 in our DFT code", "HSE06+D3 in our DFT code", "HSEsol in our DFT code", "PBE0 in our DFT code", "B3LYP in our DFT code", "r²SCANh in our DFT code", "r²SCAN0 in our DFT code"], "why": "It gave no result. The electrons did not reach self-consistency."}, {"methods": ["RPBE in our DFT code", "revPBE in our DFT code", "BLYP in our DFT code", "revPBE+D3 in our DFT code", "r²SCAN+rVV10 in our DFT code", "r²SCAN+D3 in our DFT code", "r²SCAN+D4 in our DFT code", "AM05 in VASP", "BEEF-vdW in VASP", "vdW-DF2 in VASP", "rev-vdW-DF2 in VASP", "optB86b-vdW in VASP", "optB88-vdW in VASP", "vdW-DF-cx in VASP", "vdW-DF3-opt2 in VASP", "rVV10 in VASP", "LAK in VASP", "PBEsol in VASP", "r²SCAN in VASP", "PBE in VASP", "PBE in our DFT code", "PBE+D3 in our DFT code", "SCAN in VASP", "revTPSS in VASP", "MS2 in VASP", "r²SCAN-L in VASP", "OFR2 in VASP"], "why": "It gave no result. It was stopped before it finished."}, {"methods": ["r²SCAN in ABINIT"], "why": "Our set-up doesn't run it."}, {"methods": ["linear response for U and V", "linear response for U and V in r²SCAN"], "why": "Our set-up doesn't run it: It has no ground state to start from. The electrons settled in another state when the bands were calculated."}]}